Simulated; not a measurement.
{"formula": "CaPdAu2", "space_group": "P4/mmm", "property": "plasma frequency and Fermi velocity", "method": {"name": "r²SCAN", "program": "The DFT code and BoltzTraP2 26.3.1", "known_error": "In our tests on 28 metals, its plasma frequencies missed the measured ones by 13% in the median and were mostly too high, most of all in the magnets Fe and FeSn, at 1.7 and 2.6 times the measured."}, "notes": ["BoltzTraP2 interpolated the bands from 624 irreducible k-points. The sums over the Fermi surface are at 300 K, without spin–orbit coupling. The plasma frequency is Drude's, unscreened. All electrons are taken to have one mean free path λ, which isn't calculated. Correlations that make electrons heavier are left out."], "caution": "The crystal's structure or ground state is in some doubt; see the notes after the results.", "structure": {"cell": {"a": 4.19, "c": 4.201}, "sites": [["Ca", "1a", 0, 0, 0], ["Pd", "1c", 0.5, 0.5, 0], ["Au", "2e", 0, 0.5, 0.5]], "relaxed_in": "r²SCAN", "starting_structure": "a calculated one from the Alexandria database"}, "values": {"plasma_frequency_eV": 5.3, "rms_fermi_velocity_1e5_m_per_s": 9.05, "resistivity_times_mean_free_path_1e-16_ohm_m2": 17.8, "lowest_plasma_frequency_eV": 4.15, "highest_plasma_frequency_eV": 5.79, "resistivity_times_mean_free_path_along_best_axis_1e-16_ohm_m2": 16.0, "resistivity_times_mean_free_path_along_worst_axis_1e-16_ohm_m2": 23.0}, "ground_state": {"method": "r²SCAN", "program": "dft", "energy_above_hull_meV_per_atom": 43, "magnetic_order": "none"}, "notes_on_the_results": {"notes": ["The plasma frequency is 5.79 eV in the ab plane and 4.15 along c, with a root mean square of 5.30. On their own k-mesh, these sums have 0.24 states per eV and atom at the Fermi level.", "The resistivity times λ is 16.0 × 10⁻¹⁶ Ω m² in the ab plane and 23.0 along c, with a harmonic mean of 17.8.", "The remaining notes are on the crystal's structure and ground state.", "Another structure of this formula, one from Alexandria in space group R-3m, lies 16 meV per atom below the crystal."]}, "run_times": {"this_property": ["r²SCAN single point with band energies, 5 runs (4 atoms, 588 k-points): from 6 s (bands at 105 k-points) to 17 s (bands at 320 k-points) on 4 vCPUs, summing to 58 s.", "BoltzTraP2, band interpolation and Boltzmann transport, 3 runs (4 atoms): from 6 s (3 bands, 105 irreducible k-points) to 8 s (3 bands, 624 irreducible k-points) on 4 vCPUs (AMD EPYC), summing to 20 s.", "Together these used 5.2 vCPU-minutes."]}}